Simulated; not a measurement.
{"formula": "La6Mg23C", "space_group": "Fm-3m", "property": "Bader charges", "method": {"name": "r²SCAN, with Bader's analysis of an all-electron density by linearised augmented plane waves (LAPW), on the structure that was relaxed by PAW", "program": "The DFT code, after a first analysis in the DFT code", "known_error": "LAPW is used since a first analysis by PAW showed a very flat density between the atoms. There a small change of the density can create, remove or multiply the electrons outside the atoms, and the DFT code warns that even a small error or strain can change an atom's charge by over 1 e. We give no figure for LAPW's own error, and these values are for one functional, one volume and one k-mesh, and for its default basis. A larger basis can still change or remove a faint maximum."}, "notes": ["Sites are numbered by element in the order of the structure's list, and are given only where an element's atoms differ by 0.05 e or more.", "A Bader charge is not an oxidation state: in a salt it's usually smaller, and in an alloy it also counts how the atoms share the space.", "Our own script averages the atoms' charges, and gives any maximum of the density on a bond between two like atoms of a non-metal or metalloid to those atoms.", "Electrons between the atoms, as in an electride, count as an atom's unless the density has a maximum there."], "values": {"mean_charges_e": {"La": 1.13, "Mg": -0.2, "C": -2.06}, "charges_of_unlike_sites_e": {"Mg1": -0.93, "Mg2": -0.06, "Mg3": 0.37, "Mg4": -0.8}, "mean_basin_volumes_Å3": {"La": 28.7, "Mg": 25.1, "C": 19.9}}, "structure": {"cell": {"a": 14.542}, "sites": [["La", "24e", 0.3156, 0, 0], ["Mg", "4a", 0, 0, 0], ["Mg", "24d", 0, 0.25, 0.25], ["Mg", "32f", 0.1207, 0.1207, 0.1207], ["Mg", "32f", 0.3269, 0.3269, 0.3269], ["C", "4b", 0.5, 0.5, 0.5]], "relaxed_in": "r²SCAN", "starting_structure": "a measured one from the Crystallography Open Database"}, "ground_state": {"method": "r²SCAN", "program": "dft", "energy_above_hull_meV_per_atom": 0, "magnetic_order": "none"}, "notes_on_the_results": {"notes": ["LAPW finds no maxima of the density that belong to no atom, but a small change of the density could create some.", "A run by PAW on the same build, with a cutoff of 700 eV, has under 0.01 electrons per formula unit outside the atoms, and the same charges within 0.05 e."]}, "run_times": {"this_property": ["r²SCAN single point with Bader charges (30 atoms, 5×5×5 k-mesh): 29 s on 16 vCPUs (AMD EPYC).", "r²SCAN all-electron LAPW single point with Bader charges (30 atoms, 5×5×5 k-mesh): 10 min on 4 vCPUs (Intel Xeon).", "r²SCAN single point with Bader charges (30 atoms, 5×5×5 k-mesh, 700 eV cutoff): 3.3 min on 4 vCPUs (Intel Xeon).", "Together these used 63 vCPU-minutes."]}}